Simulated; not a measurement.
{"formula": "Y2SbS", "space_group": "R-3m", "property": "electric field gradients and quadrupole couplings", "method": {"name": "r²SCAN+rVV10", "program": "our DFT code", "known_error": "In our tests on 74 crystals, 83 quadrupole couplings of various elements lay typically 10% from the measured ones, and within 25% four times in five, though small ones can be far off."}, "notes": ["The gradients are for atoms at rest. Vzz is the tensor's principal value of largest size. A coupling is the size of eQVzz/h, for the isotope's tabulated quadrupole moment Q (Stone, IAEA, INDC(NDS)-0833, 2021).", "Spin–orbit coupling is left out, which can move the gradients at and beside Sb. In our tests it moved some heavy elements' by next to nothing, and Bi's in Bi₂Se₃ by over half."], "caution": "Some of these results are doubtful; see the notes after them.", "values": {"sites": {"Y": {"Vzz_1e21_V_per_m2": 0.66, "asymmetry": 0.0}, "Sb": {"Vzz_1e21_V_per_m2": 2.6, "asymmetry": 0.0, "Vzz_axis": "along c", "isotope": "121Sb", "quadrupole_coupling_size_MHz": 34.1, "highest_NQR_line_MHz": 10.2}, "S": {"Vzz_1e21_V_per_m2": -1.93, "asymmetry": 0.0, "isotope": "33S", "quadrupole_coupling_size_MHz": 3.24, "highest_NQR_line_MHz": 1.62}}}, "structure": {"cell": {"a": 4.132, "c": 20.326}, "sites": [["Y", "6c", 0, 0, 0.2423], ["Sb", "3a", 0, 0, 0], ["S", "3b", 0, 0, 0.5]], "relaxed_in": "r²SCAN+rVV10", "starting_structure": "a calculated one from the Alexandria database"}, "ground_state": {"method": "r²SCAN+rVV10", "program": "our DFT code", "energy_above_hull_meV_per_atom": 49, "magnetic_order": "none"}, "repeats": [{"of": "a calculation of field gradients", "report": ["Electric field gradients at Sb, by VASP in r²SCAN+rVV10, for the crystal at rest. Vzz is the tensor's principal value of largest size, in 10²¹ V/m², and η its asymmetry. C_Q is the size of eQVzz/h, for ¹²¹Sb, which has spin 5/2 and Q = −543 mb. Every atom is held where it was in our DFT code's calculation of the field gradients.", "Sb: Vzz = +2.66 along c and η = 0, so ¹²¹Sb has C_Q = 34.9 MHz and its highest NQR line at 10.5 MHz.", "Vzz at other sites: Y +0.68, S −1.87.", "Spin–orbit coupling is left out, which can move the gradients at and beside Sb.", "In our tests in r²SCAN, gradients of over 10²¹ V/m² differed between the two codes by 2.5% in the median, and by 14% or more at one site in ten.", "The number of sites follows from the structure, which the repeat holds, so it isn't checked."]}], "notes_on_the_results": {"notes": ["By Löwdin's projections, Sb's p orbital along the axis of Vzz holds 1.33 electrons, and the two across it 1.32 each on average. These counts move charge from anions to cations, so they compare only between sites with like neighbours, and to about 0.03 electron. In our tests an imbalance of under 0.2 electron followed the gradient poorly.", "At Y and S, a coarser mesh of k-points may change the gradient by up to a quarter, or by 0.04 × 10²¹ V/m² where it is small."]}, "run_times": {"this_property": ["Our DFT code, r²SCAN+rVV10 single point with electric field gradients, 2 runs (4 atoms): 9 s (4,000 k-points) and 16 s (10,976 k-points) on 16 vCPUs (AMD EPYC).", "Our DFT code, r²SCAN+rVV10 single point (4 atoms, 2,048 k-points): 22 s on 4 vCPUs (AMD EPYC).", "Together these used 8.1 vCPU-minutes."]}}